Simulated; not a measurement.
{"formula": "Rb2Te3", "space_group": "Immm", "property": "Bader charges", "method": {"name": "r²SCAN+rVV10, with Bader's analysis of the density", "program": "our DFT code", "known_error": "In our tests on over 100 crystals, our DFT code's and VASP's mean charges of an element differed by 0.01 e in the median, and by about 0.3 e at most, in perchlorates, where our DFT code's match a calculation with all the electrons."}, "notes": ["Sites are numbered by element in the order of the structure's list, and are given only where an element's atoms differ by 0.05 e or more.", "A Bader charge is not an oxidation state: in a salt it's usually smaller, and in an alloy it also counts how the atoms share the space.", "Our own script averages the atoms' charges, and gives any maximum of the density on a bond between two like atoms of a non-metal or metalloid to those atoms.", "The values leave out spin–orbit coupling.", "The remaining notes are on the crystal's structure and ground state.", "Without spin–orbit coupling, a narrow gap in r²SCAN+rVV10 of a compound of Sb, Te, Hg or Tl can be too wide as well as too narrow."], "structure": {"cell": {"a": 4.364, "b": 8.534, "c": 10.484}, "sites": [["Rb", "4i", 0, 0, 0.2905], ["Te", "2b", 0, 0.5, 0.5], ["Te", "4g", 0, 0.2523, 0]], "relaxed_in": "r²SCAN+rVV10", "starting_structure": "a calculated one from the Alexandria database"}, "values": {"mean_charges_e": {"Rb": 0.78, "Te": -0.52}, "charges_of_unlike_sites_e": {"Te1": -0.03, "Te2": -0.76}, "mean_basin_volumes_Å3": {"Rb": 29.6, "Te": 45.3}}, "ground_state": {"method": "r²SCAN+rVV10", "program": "our DFT code", "energy_above_hull_meV_per_atom": 0, "magnetic_order": "none"}, "run_times": {"this_property": ["Our DFT code, r²SCAN+rVV10 single point with Bader charges (5 atoms, 288 k-points): 26 s on 4 vCPUs (Intel Xeon)."]}}